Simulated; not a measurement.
{"step": "MoO(NH2)Cl* → MoO(NH2)* + Cl*", "face": "β-Mo₂N(001)", "about": "Part of a network of reactions for the thermal atomic layer deposition of Mo2N on itself. The slab was cut from the crystal at rev-vdW-DF2's lattice (a = 4.244, c = 7.987 Å), and is 10.3 Å thick, with its lowest 67% of atoms held and Mo and N outermost. In rev-vdW-DF2 it had the lowest surface energy of 12 endings with the film's own formula, of 8 low-index faces that aren't polar, each in its smallest cell. In rev-vdW-DF2's tests of this slab with Cl, CO and an adatom, a finer k-mesh than the energies' moved an energy of adsorption by up to 0.03 eV (1.3%), a wider cell (where the site was the same) by 0.01 eV (0.4%), and more held layers by 0.01 eV (0.6%), where the percentages are of those energies' mean size. In rev-vdW-DF2 3.5% of the bulk crystal's phonon modes are imaginary, down to 125i cm⁻¹, so it may distort, though this slab didn't. By that functional's static energies this ending would take up more N wherever the film is stable, so a lone fragment here binds to a face that would probably be partly covered. Vibrations are taken on a rigid slab, so by the reduced mass the stretch of a bond to one of its N, other than H's, can be a quarter or more too low. The film is taken to be this form of the crystal, though it may grow in another, or be amorphous.", "method": "Plane-wave PAW DFT in our DFT code. rev-vdW-DF2 made the structures and vibrations, from starts that learned potentials proposed, and r²SCAN+rVV10, optB88-vdW and RPBE are single points on those structures. optB88-vdW is close kin to rev-vdW-DF2, so their agreement shows little, and RPBE has no dispersion, so it binds large fragments too weakly. A star marks what is adsorbed. Each fragment is alone in its cell on a clean face, where a film that grows is crowded and rough. Energies are electronic, with no zero-point energy unless they say so. The slab is Mo72N36, with its lowest 72 atoms held, in a cell of 1.08 nm² by 25 Å, with a dipole correction. Its k-mesh is 2×2 shifted for structures and 3×3 shifted for energies, which are extrapolated from a Gaussian smearing of 0.2 eV. Each energy had a search for lower electronic states. rev-vdW-DF2's also tested for a magnet, and the other methods have spin only where it found one. Wavenumbers are with the slab held still, so by the reduced mass the stretch of a bond to one of its atoms is too low, by up to about half where that atom is much the lighter. Reactants and products are each at their lowest found, and apart, from runs that aren't among those timed here. Atoms count as bonded within 1.22 times the sum of their covalent radii plus 0.1 Å, and hollows of different stacking aren't told apart.", "search": "The learned potential PET-MAD began 18 scans and 40 guesses with the bonds half made, and refined the lowest, which it also tried at 24 other places. Another learned potential climbed from 32 copies of the lowest tops. DFT tried 3 of the lowest paths, and a lower one may exist. Moves between sites and conformers are taken to be faster than the step. One calculator jumped between all these structures, which is the likely cause of any warning on its trajectory's energy.", "known_errors": ["Against 15 barriers of small molecules on Ru, Rh, Ir and NiAl, derived from measurements (three are those of functionals that match molecular beams, one of them RPBE), the mean absolute error was 0.41 eV (46% of the mean size) in rev-vdW-DF2, 0.50 (55%) in r²SCAN+rVV10, 0.35 (39%) in optB88-vdW and 0.16 (18%) in RPBE. On average rev-vdW-DF2 put the 7 from the gas 0.56 eV (77%) too low, the 5 splittings on the surface 0.29 eV (31%) too low and the 3 recombinations 0.28 eV (22%) too high. In rev-vdW-DF2, 29 differences between them of over 0.2 eV (0.87 on average) were 58% off, and 86% had the right sign. So rev-vdW-DF2 missed our pass mark (0.2 eV and 25%, with differences under 50% off and 85% right in sign). RPBE met it. Trends between faces are barely tested. No measured case had a halogen, a precursor or a large ligand, or was on Mo or a silicide.", "In all 26 whole reactions that were checked against tabulated enthalpies (of metal halides, carbonyls and RuO₄), all four methods put the way from the gaseous precursor to the film too far uphill, by a mean 1.6 to 1.9 eV a molecule (47% to 57% of the mean size). Their spread doesn't show this error, and how it's shared among the steps is unknown.", "A random 162 steps were searched again on PET-MAD alone, about three times as hard and from another seed. In rev-vdW-DF2 its top was over 0.1 eV lower (about 14% of a typical barrier) in 24, and that much higher in 11. Only 10 of the lower ones were converged saddles that lead to the products, and those were at most 0.5 eV lower.", "As a test of the program alone, VASP made r²SCAN+rVV10 single points on the same structures for 1099 steps of smaller fragments without spin. Its barriers differed from our DFT code's by a mean 0.004 eV (0.6% of their mean size), and by at most 0.03."], "outcome": "The top is a saddle that was converged on DFT's forces, with a negative curvature along its mode. DFT relaxations from its two sides gave the structures before and after it. Those could stop at 0.05 eV/Å, so either may be a shelf and no true minimum.", "top_above_the_reactants_eV": {"rev-vdW-DF2": 0.05, "r²SCAN+rVV10": 0.06, "optB88-vdW": 0.03, "RPBE": 0.05, "range": "0.03 eV, of values near zero (0.03 eV without RPBE)"}, "reaction_energy_eV": {"rev-vdW-DF2": -0.25, "r²SCAN+rVV10": -0.19, "optB88-vdW": -0.25, "RPBE": -0.19, "range": "0.06 eV, 27% of their mean size (0.06 eV without RPBE)", "signs": "agree"}, "rates": {"about": "By transition-state theory, at kT/h over the highest in free energy of the top and the two sides, with no tunnelling, diffusion or count of equivalent paths. Where two fragments meet, a constant is per site, and is to be multiplied by both coverages. The adsorbate's atoms vibrate harmonically on a rigid slab, with imaginary modes and those under 50 cm⁻¹ raised to that, which understates the entropy of what is loosely bound.", "°C": [200, 300, 400], "forward": {"rev-vdW-DF2_zero_point_change_to_the_top_eV": -0.02, "rev-vdW-DF2_prefactor_over_the_top_at_300_°C_per_s": "3.8e+12", "log10_rate_constant_per_s": {"rev-vdW-DF2": [12.2, 12.3, 12.4], "r²SCAN+rVV10": [12.1, 12.2, 12.3], "optB88-vdW": [12.4, 12.5, 12.5], "RPBE": [12.3, 12.3, 12.4], "range": [0.3, 0.3, 0.2], "range_without_RPBE": [0.3, 0.3, 0.2]}}, "backward": {"rev-vdW-DF2_zero_point_change_to_the_top_eV": 0.0, "rev-vdW-DF2_prefactor_over_the_top_at_300_°C_per_s": "2.6e+12", "log10_rate_constant_per_s": {"rev-vdW-DF2": [9.3, 9.8, 10.2], "r²SCAN+rVV10": [9.8, 10.3, 10.6], "optB88-vdW": [9.5, 10.0, 10.4], "RPBE": [9.9, 10.3, 10.6], "range": [0.6, 0.5, 0.4], "range_without_RPBE": [0.5, 0.5, 0.4]}}}, "in_rev-vdW-DF2": {"apart": {"MoO(NH2)Cl*": "Mo to 4 Mo; Cl to 1 Mo; N to 1 Mo; O to 1 Mo", "MoO(NH2)*": "Mo to 4 Mo; N to 1 Mo; O to 1 Mo", "Cl*": "Cl to 2 Mo"}, "along_the_path": {"before": {"eV_against_the_top_on_the_structures_mesh": -0.05, "parting_Mo1–Cl2_Å": 2.58, "bonded": "Mo to 4 Mo; Cl to 1 Mo; N to 1 Mo; O to 1 Mo"}, "top": {"eV_against_the_top_on_the_structures_mesh": 0.0, "parting_Mo1–Cl2_Å": 3.09, "bonded": "Mo to 4 Mo; Cl to 1 Mo; N to 1 Mo; O to 1 Mo"}, "after": {"eV_against_the_top_on_the_structures_mesh": -0.13, "parting_Mo1–Cl2_Å": 3.86, "bonded": "Mo to 4 Mo; Cl to 2 Mo; N to 1 Mo; O to 1 Mo"}}, "at_the_top": {"bonds_to_the_slab_Å": {"Mo1–Mo(s)": [2.55, 2.7, 2.72, 2.81], "Cl2–Mo(s)": [2.47], "N3–Mo(s)": [2.18], "O6–Mo(s)": [2.02]}, "own_bonds_Å": {"Mo1–N3": 2.12, "N3–H4": 1.03, "N3–H5": 1.02, "Mo1–O6": 1.83}, "bader_charge_e": -1.11, "bader_charges_e": {"Mo1": 0.95, "Cl2": -0.63, "N3": -1.2, "H4": 0.37, "H5": 0.36, "O6": -0.96}, "work_function_eV": {"clean": 4.15, "with_it": 4.27}, "d_band_centre_of_the_bonded_atoms_when_clean_eV": -0.3, "largest_move_of_a_slab_atom_Å": 0.17, "wavenumbers_cm-1": "56i 79 107 142 182 199 241 257 355 404 526 545 680 706 731 1474 3342 3425", "structure_Å": "Mo1 0.00 0.00 1.48; Cl2 -1.97 2.30 2.09; N3 1.44 1.49 1.90; H4 1.10 2.35 2.34; H5 2.34 1.25 2.31; O6 -1.31 -1.25 1.72; Mo(s) -1.51 -1.42 -0.28; Mo(s) 1.52 1.59 -0.28; Mo(s) -1.42 1.56 -0.20; Mo(s) 1.43 -1.32 -0.17"}}, "run_times": ["a search for a fragment's poses with the learned potential PET-MAD (114 atoms): 842 s on 16 vCPUs (AMD EPYC).", "a search for a step's saddles with the learned potential PET-MAD (114 atoms): 780 s on 16 vCPUs (Intel Xeon).", "rev-vdW-DF2 search for a saddle and its ends in our DFT code, with the learned potential PET-MAD choosing the steps, 2 runs (114 atoms): 532 to 1,085 s each on 16 vCPUs (AMD EPYC, Intel Xeon).", "rev-vdW-DF2 relaxation of a slab in our DFT code (108 atoms): 56 s on 16 vCPUs (AMD EPYC).", "rev-vdW-DF2 single point on a slab in our DFT code, with a search for lower electronic states, 3 runs (108 to 114 atoms): 35 to 1,699 s each on 16 vCPUs (AMD EPYC, Intel Xeon).", "r²SCAN+rVV10 single point on a slab in our DFT code, with a search for lower electronic states, 2 runs (108 to 114 atoms): 332 to 474 s each on 16 vCPUs (Intel Xeon).", "optB88-vdW single point on a slab in our DFT code, with a search for lower electronic states, 2 runs (108 to 114 atoms): 210 to 247 s each on 16 vCPUs (Intel Xeon).", "RPBE single point on a slab in our DFT code, with a search for lower electronic states, 2 runs (108 to 114 atoms): 52 to 180 s each on 16 vCPUs (AMD EPYC, Intel Xeon).", "searches for saddles and their ends with a learned potential, and not DFT (114 atoms): 31 s on one shared H100.", "rev-vdW-DF2 force constants of an adsorbate by finite differences in our DFT code (114 atoms): 1,214 s on 16 vCPUs (Intel Xeon)."]}